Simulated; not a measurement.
{"property": "adsorption energy", "adsorbate": "WF6", "adsorbate_name": "tungsten hexafluoride", "adsorbate_formula": "F6W", "surface": "bare NiAl(110)", "series": ["Adsorption of compounds of W on bare NiAl(110), changing the ligands", "Adsorption of the compounds MF6 on bare NiAl(110), changing the central atom M", "Adsorption of WF6 on bare silicides and aluminides, changing the compound"], "definition": "The energy of the slab with one adsorbate, less those of the relaxed clean slab and the free adsorbate, so that a negative one means binding. It has no zero-point, thermal or spin–orbit term.", "method": "Plane-wave PAW DFT, with a dipole correction and Gaussian smearing of 0.2 eV, extrapolated to none. r²SCAN+rVV10 relaxed the slabs at a cutoff of 570 eV with a shifted 2×2 mesh, and their energies are single points with a Γ-centred 3×3 mesh. rev-vdW-DF2 and vdW-DF2 each relaxed the lowest structure and its references again, with no search of its own (so a looser form may be lower in it) and with the slab scaled to its own lattice, at 510 eV (570 for vdW-DF2). The free adsorbate is in a box, at Γ with 0.01 eV of smearing. The DFT code's cutoffs are the middle of a smooth edge, and its single points have its search for lower electronic states. Its runs with the adsorbate are spin-polarised, with a free moment.", "slab": "The slab was cut from the bulk crystal, with 4 atomic layers. The lowest 2 are held at the bulk's places. Its cell has 32 Ni and 32 Al, and one adsorbate on one side, which is 1.08 per nm².", "search": "The learned potential PET-MAD with D3 and another learned potential proposed poses from 240 starts and 48 further moves. DFT took a few steps in 10 trials, and went on to relax 4. The search was for the whole molecule, and didn't look for its reactions, whose products may lie much lower. Starts were put in contact, so a barrier may lie between the gas and a structure here.", "known_errors": "Against 16 measured energies of NH₃ and small organic molecules on Cu, Ag, Au and Pt, r²SCAN+rVV10 failed our check. It missed them by 0.22 eV on average (31% of their mean), always binding too strongly, and changes between like cases by 0.22 eV (42%). The other methods' errors in the energies were 11% in rev-vdW-DF2, 34% in vdW-DF2 and 55% in RPBE (4 cases). None of those adsorbates had F or W. Against the RPA on its own structures, on Cu, Ru, Mo and TiN, r²SCAN+rVV10 bound molecules more strongly by 0.42 eV on average (44%, in 38 cases), and atoms and radicals by 0.45 eV (12%, in 17). rev-vdW-DF2 did so by 21% and 13%. In 70 random cases, two searches that were at least as thorough as this one differed by over 0.05 eV in five (by up to 1.2 eV, or about 50%), and in a sixth only one of them found a minimum with the molecule whole. So a lower structure is missed in a few per cent or more. In 25 cases, 1.3 to 2 times the area moved the energy by 0.02 eV on average (1%), and 0.19 at most. On ten metallic faces two more held layers moved CO's and O's energies by 0.06 eV on average (2%), and by 0.13 at most.", "doubts": ["Some of these results are doubtful; see the notes after them."], "adsorption_energy_eV": {"r²SCAN+rVV10": -1.78, "rev-vdW-DF2": -1.39, "vdW-DF2": null}, "why_null": {"vdW-DF2": "It didn't keep this form in that functional. It is split into F5W (bonded to the surface's Al and Ni) and F (bonded to the surface's Al). Within the adsorbate 1 W–F bond opened."}, "agreement": "The 2 functionals agree on the sign. They span 0.39 eV, or 22% of r²SCAN+rVV10's value.", "lower_product_from_another_start": {"about": "So in r²SCAN+rVV10 the whole adsorbate is at best metastable. The barrier to this wasn't calculated and may be high, and other products may lie lower.", "spin": "Unlike the main structure, this one was calculated without spin, and wasn't tested for a magnetic state.", "binding": "It is split into F5W (bonded to the surface's Al and Ni) and F (bonded to the surface's Al). Within the adsorbate 1 W–F bond opened.", "energy_from_the_same_zero_eV": {"r²SCAN+rVV10": -1.83, "rev-vdW-DF2": -1.57, "vdW-DF2": null}, "why_null": {"vdW-DF2": "It didn't keep this form in that functional. It is split into F4W (bonded to the surface's Al and Ni) and 2 × F (bonded to the surface's Al). Within the adsorbate 2 W–F bonds opened. Within the slab 6 Al–Ni, 2 Ni–Ni and 3 Al–Al bonds opened and 2 Ni–Ni bonds formed."}}, "in_r²SCAN+rVV10": {"geometry": {"about": "A bond here is a distance within 0.4 Å of the sum of two covalent radii, or 0.3 Å with H.", "binding": "Its W is bonded to 1 Ni of the surface; 4 of its F are each bonded to 1 Al of the surface.", "bonds_to_the_surface": {"adsorbate W (which had bonds to 6 F) to surface Ni": {"ang": [2.41], "bond_index_ICOBI": [0.55]}, "adsorbate F (which had bonds to 1 W) to surface Al": {"ang": [1.8, 1.81, 1.86, 1.86], "bond_index_ICOBI": [0.38, 0.38, 0.33, 0.33]}}, "height_of_its_lowest_F_over_the_outermost_Al_and_Ni_ang": 1.89, "its_most_changed_bonds_free_and_adsorbed_ang": {"W–F": [[1.838, 2.18], [1.838, 2.169], [1.838, 2.066], [1.838, 2.061]]}, "largest_move_in_the_slab_but_for_H_ang": {"Ni": 0.24}, "shortest_distance_to_its_periodic_images_ang": 5.86}, "parts_of_the_energy_eV": {"straining_the_slab": 0.54, "straining_the_adsorbate": 6.17, "between_its_periodic_images_without_the_slab": 0.0, "joining_the_two_in_those_shapes": -8.49}, "rVV10's_term_within_the_whole_eV": -0.47, "bader_charges_e": {"net_on_the_adsorbate's_atoms": -2.0, "at_its_closest_bonds_before_and_after": {"adsorbate W (which had bonds to 6 F)": [3.51, 2.5], "surface Ni": [-1.81, -1.99], "adsorbate F (which had bonds to 1 W)": [-0.58, -0.84], "surface Al": [1.51, 1.89]}}, "dipole_of_the_free_adsorbate_debye": 0.0, "work_function_clean_and_covered_eV": [4.87, 5.65], "d_band_centre_of_the_clean_site_from_the_fermi_level_eV": {"Ni": -1.65}, "moments_muB": {"free_adsorbate": 0.0, "clean_slab": 0.0, "slab_with_the_adsorbate": 0.93, "of_which_on_the_adsorbate_by_hirshfeld": 0.77, "largest_on_an_atom_of_the_slab": {"Ni": 0.13}}, "other_relaxed_structures": [{"binding": "Its W is bonded to 1 Ni of the surface; 3 of its F are each bonded to 1 Al of the surface.", "closest_bonds": ["adsorbate W (which had bonds to 6 F) to surface Ni, 2.43 Å", "adsorbate F (which had bonds to 1 W) to surface Al, 1.79 Å"], "spin": "Unlike the main structure, this one was calculated without spin, and wasn't tested for a magnetic state.", "energy_from_the_same_zero_eV": -1.68}, {"binding": "2 of its F are each bonded to 1 Al of the surface.", "closest_bonds": ["adsorbate F (which had bonds to 1 W) to surface Al, 1.80 Å", "adsorbate F (which had bonds to 1 W) to surface Al, 1.80 Å"], "spin": "Unlike the main structure, this one was calculated without spin, and wasn't tested for a magnetic state.", "energy_from_the_same_zero_eV": -0.77}], "structure": {"about": "In Å, from the slab's nearest atom, with z along the outward normal.", "cell_ang": [[11.43, 0.0, 0.0], [-5.715, 8.082, 0.0], [0.0, 0.0, 27.0]], "adsorbate": ["W 1.92 -1.96 1.95", "F 3.67 -1.97 2.53", "F 1.00 -1.91 3.59", "F 0.22 -3.29 1.70", "F 0.21 -0.63 1.68", "F 2.57 -3.91 1.85", "F 2.56 0.00 1.87"], "nearest_atoms_of_the_slab": ["Al 0.00 0.00 0.00", "Al 0.01 -3.91 0.01", "Al 2.91 0.15 0.04", "Al 2.91 -4.07 0.03", "Ni 1.66 -1.96 -0.44", "Ni 4.31 -1.96 -0.35", "Ni -1.61 -1.96 -0.41", "Ni 1.39 -5.99 -0.38", "Ni 1.40 2.07 -0.38", "Ni 4.34 -6.04 -0.36", "Ni 4.34 2.12 -0.36", "Al -2.89 0.10 -0.13", "Al -2.89 -4.01 -0.14", "Al 5.73 -3.99 -0.13", "Al 5.74 0.07 -0.13"]}}, "as_the_other_functionals_relaxed_it": {"rev-vdW-DF2": {"lattice_longer_by_percent": 0.8, "bond_from_its_W_to_Ni_ang": 2.37}}, "orbital_levels_from_the_vacuum_eV": {"about": "An empty level within 1.2 eV of the vacuum is left out.", "r²SCAN+rVV10": {"free_adsorbate": {"highest_filled": -11.17, "lowest_empty": -5.23}}}, "notes_on_the_results": {"doubts": ["It counts as whole, but has 2 W–F bonds stretched by over 18%, and so has gone part of the way to a reaction."]}, "runs_below": "They are those on the slab with its adsorbate, and any that ran out of memory. The references' had like inputs, and are left out with their warnings. The first steps were stopped after six on purpose, which the DFT code can call a failure.", "run_times": ["relaxations with a learned potential, and not DFT (71 atoms): 24 s on one shared H100.", "search for poses with the learned potential PET-MAD-S 1.6.0 and D3 (71 atoms): 932 s on 16 vCPUs (AMD EPYC).", "r²SCAN+rVV10 first steps from several poses in the DFT code, 3 runs (71 atoms): 415 to 1,075 s each on 8 vCPUs (AMD EPYC, Intel Xeon).", "r²SCAN+rVV10 relaxation, 3 runs (71 atoms): 220 to 329 s each on 8 vCPUs (AMD EPYC, Intel Xeon).", "r²SCAN+rVV10 single point, 2 runs (71 atoms): 536 to 1,662 s each on 16 vCPUs (AMD EPYC, Intel Xeon).", "r²SCAN+rVV10 single point, 3 runs (71 atoms): 227 to 919 s each on 8 vCPUs (AMD EPYC, Intel Xeon).", "rev-vdW-DF2 relaxation, 2 runs (71 atoms): 84 to 312 s each on 8 vCPUs (AMD EPYC, Intel Xeon).", "rev-vdW-DF2 single point (71 atoms): 1,140 s on 16 vCPUs (Intel Xeon).", "vdW-DF2 relaxation, 2 runs (71 atoms): 811 to 833 s each on 8 vCPUs (AMD EPYC, Intel Xeon).", "vdW-DF2 single point (71 atoms): 362 s on 16 vCPUs (Intel Xeon).", "rev-vdW-DF2 single point (71 atoms): 66 s on 8 vCPUs (AMD EPYC).", "vdW-DF2 single point (71 atoms): 68 s on 8 vCPUs (AMD EPYC)."]}